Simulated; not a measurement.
{"formula": "SrAuIn", "space_group": "Pnma", "property": "electric field gradients and quadrupole couplings", "method": {"name": "r²SCAN", "program": "dft", "known_error": "These runs use's own PAW data, which differ from the ground state's."}, "notes": ["The gradients are for atoms at rest. Vzz is the tensor's principal value of largest size. A coupling is the size of eQVzz/h, for the isotope's tabulated quadrupole moment Q (Stone, IAEA, INDC(NDS)-0833, 2021).", "Spin–orbit coupling is left out, which can move the gradients at and beside Au and In. In our tests it moved some heavy elements' by next to nothing, and Bi's in Bi₂Se₃ by over half."], "caution": "Some of these results are doubtful; see the notes after them.", "structure": {"cell": {"a": 7.728, "b": 4.798, "c": 8.504}, "sites": [["Sr", "4c", 0.0256, 0.25, 0.1831], ["Au", "4c", 0.2834, 0.25, 0.884], ["In", "4c", 0.1548, 0.25, 0.5663]], "relaxed_in": "r²SCAN", "starting_structure": "a calculated one from the Materials Project"}, "values": {"sites": {"Sr": {"Vzz_1e21_V_per_m2": 3.07, "asymmetry": 0.06, "isotope": "87Sr", "quadrupole_coupling_size_MHz": 22.6, "highest_NQR_line_MHz": 3.77}, "Au": {"Vzz_1e21_V_per_m2": 23.6, "asymmetry": 0.04, "Vzz_axis": "at 72° to its shortest bond (to In)", "isotope": "197Au", "quadrupole_coupling_size_MHz": 312, "highest_NQR_line_MHz": 156}, "In": {"Vzz_1e21_V_per_m2": 5.58, "asymmetry": 0.99, "isotope": "115In", "quadrupole_coupling_size_MHz": 104, "highest_NQR_line_MHz": 15.9}}}, "ground_state": {"method": "r²SCAN", "program": "dft", "energy_above_hull_meV_per_atom": 0, "magnetic_order": "none"}, "notes_on_the_results": {"notes": ["Among the atoms of Au, Vzz lies along 2 different directions.", "By Löwdin's projections in the DFT code, Au's d orbitals hold 9.64 electrons, and dxy + dx²−y² − (dxz + dyz)/2 − dz² is −0.01, with z along the axis of Vzz. These counts move charge from anions to cations, so they compare only between sites with like neighbours, and to about 0.03 electron. A positive imbalance makes Vzz more positive, but uneven p orbitals, which aren't counted, often outweigh it.", "The gradient at Au is less sure than the known error says. Those of linear gold(I) were 11 to 38% too small, and those of square-planar gold(III) up to 1.9 mm/s off, most of all where the measured one is near zero.", "At Sr and In, a coarser mesh of k-points may change the gradient by up to a quarter, or by 0.04 × 10²¹ V/m² where it is small.", "Where the asymmetry is near 1, Vzz's sign and axis say little."]}, "run_times": {"this_property": ["r²SCAN single point with electric field gradients (12 atoms, 600 k-points): 2.9 min on 4 vCPUs (Intel Xeon).", "r²SCAN single point with electric field gradients on a coarser k-mesh as a check (12 atoms, 300 k-points): 42 s on 4 vCPUs (Intel Xeon).", "r²SCAN single point (12 atoms, 300 k-points): 12 s on 16 vCPUs (AMD EPYC).", "Together these used 18 vCPU-minutes."]}}